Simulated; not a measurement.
{"formula": "SrAgScF6", "space_group": "P-31c", "property": "Bader charges", "method": {"name": "r²SCAN, with Bader's analysis of the density", "program": "our DFT code", "known_error": "In our tests on over 100 crystals, our DFT code's and VASP's mean charges of an element differed by 0.01 e in the median, and by about 0.3 e at most, in perchlorates, where our DFT code's match a calculation with all the electrons."}, "notes": ["A Bader charge is not an oxidation state: in a salt it's usually smaller, and in an alloy it also counts how the atoms share the space.", "Our own script averages the atoms' charges, and gives any maximum of the density on a bond between two like atoms of a non-metal or metalloid to those atoms.", "The remaining notes are on the crystal's structure and ground state.", "r²SCAN puts Cu's and Ag's filled d levels too high, so such a compound's gap is typically 1 to 2 eV too narrow, and can close."], "values": {"mean_charges_e": {"Ag": 0.78, "Sr": 1.75, "Sc": 2.25, "F": -0.8}, "mean_basin_volumes_Å3": {"Ag": 20.8, "Sr": 17.9, "Sc": 8.1, "F": 16.7}}, "structure": {"cell": {"a": 5.817, "c": 10.055}, "sites": [["Ag", "2c", "1/3", "2/3", 0.25], ["Sr", "2b", 0, 0, 0], ["Sc", "2d", "2/3", "1/3", 0.25], ["F", "12i", 0.0562, 0.3716, 0.6358]], "relaxed_in": "r²SCAN", "starting_structure": "a calculated one from the Alexandria database"}, "ground_state": {"method": "r²SCAN", "program": "our DFT code", "energy_above_hull_meV_per_atom": 60, "magnetic_order": "none"}, "run_times": {"this_property": ["Our DFT code, r²SCAN single point with Bader charges (18 atoms, 196 k-points): 24 s on 4 vCPUs (AMD EPYC)."]}}